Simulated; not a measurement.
{"formula": "In4Te3", "space_group": "Pnnm", "property": "the band gap in LAK, TASK, mTASK or HLE17, semilocal stand-ins for a hybrid", "method": {"name": "a meta-GGA made for gaps, starting from the crystal as relaxed in r²SCAN+rVV10", "program": "VASP 6.6.1", "settings": {"functional": "LAK"}, "run_in": "LAK", "in_general": "Each meta-GGA is self-consistent on the ground state's structure and magnetic order, without spin–orbit coupling. Against measured gaps, our mean signed errors for s–p semiconductors and for insulators over 4.5 eV were: TASK +0.1 and −0.5 eV, mTASK +0.4 and +0.5, LAK −0.2 and −2.4, HLE17 −0.3 and −1.7, and r²SCAN −0.6 and −2.5. All were low for oxides with empty d shells, and TASK averaged −0.7 in oxides and fluorides. VASP gives the levels, and our own scripts find the band edges. Any check in GPAW calls Libxc through a wrapper of our own for LAK and HLE17, and makes some of its PAW files afresh."}, "structure": {"cell": {"a": 12.838, "b": 15.713, "c": 4.454}, "sites": [["In", "4g", 0.0257, 0.1852, 0], ["In", "4g", 0.1063, 0.4292, 0], ["In", "4g", 0.1456, 0.0375, 0], ["In", "4g", 0.1554, 0.7145, 0], ["Te", "4g", 0.3525, 0.4241, 0], ["Te", "4g", 0.3598, 0.0961, 0], ["Te", "4g", 0.3628, 0.7758, 0]], "relaxed_in": "r²SCAN+rVV10", "starting_structure": "a measured one from the Crystallography Open Database"}, "values": {"band_gap_in_LAK_in_eV": 0.48, "excess_of_the_least_direct_gap_over_the_band_gap_in_LAK_in_eV": 0}, "notes_on_the_results": {"notes": ["Band gap in LAK, by VASP, on the structure that r²SCAN+rVV10 gave: 0.48 eV, direct, at Γ.", "Band gap in r²SCAN+rVV10 itself, by our DFT code in the ground state: 0.33 eV, direct, at Γ."]}, "run_times": {"this_calculation": ["VASP, LAK ground state and band-edge search (28 atoms, 24 k-points): 84 min on 16 vCPUs (AMD EPYC)."]}}